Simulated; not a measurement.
{"formula": "NbPt12In3", "space_group": "P4/mmm", "property": "plasma frequency and Fermi velocity", "method": {"name": "r²SCAN", "program": "The DFT code and BoltzTraP2 26.3.1", "known_error": "In our tests on 28 metals, its plasma frequencies missed the measured ones by 13% in the median and were mostly too high, most of all in the magnets Fe and FeSn, at 1.7 and 2.6 times the measured."}, "notes": ["BoltzTraP2 interpolated the bands from 1309 irreducible k-points. The sums over the Fermi surface are at 300 K, without spin–orbit coupling. The plasma frequency is Drude's, unscreened. All electrons are taken to have one mean free path λ, which isn't calculated. Correlations that make electrons heavier are left out."], "values": {"plasma_frequency_eV": 2.8, "rms_fermi_velocity_1e5_m_per_s": 2.96, "resistivity_times_mean_free_path_1e-16_ohm_m2": 20.7, "lowest_plasma_frequency_eV": 2.53, "highest_plasma_frequency_eV": 2.92, "resistivity_times_mean_free_path_along_best_axis_1e-16_ohm_m2": 18.8, "resistivity_times_mean_free_path_along_worst_axis_1e-16_ohm_m2": 26.1}, "structure": {"cell": {"a": 4.006, "c": 15.991}, "sites": [["Nb", "1a", 0, 0, 0], ["Pt", "1c", 0.5, 0.5, 0], ["Pt", "1d", 0.5, 0.5, 0.5], ["Pt", "2h", 0.5, 0.5, 0.2464], ["Pt", "4i", 0, 0.5, 0.1187], ["Pt", "4i", 0, 0.5, 0.3745], ["In", "1b", 0, 0, 0.5], ["In", "2g", 0, 0, 0.2514]], "relaxed_in": "r²SCAN", "starting_structure": "a calculated one from the Alexandria database"}, "ground_state": {"method": "r²SCAN", "program": "dft", "energy_above_hull_meV_per_atom": 0, "magnetic_order": "none"}, "notes_on_the_results": {"notes": ["The plasma frequency is 2.92 eV in the ab plane and 2.53 along c, with a root mean square of 2.80. On their own k-mesh, these sums have 0.55 states per eV and atom at the Fermi level.", "The resistivity times λ is 18.8 × 10⁻¹⁶ Ω m² in the ab plane and 26.1 along c, with a harmonic mean of 20.7."]}, "run_times": {"this_property": ["r²SCAN single point with band energies, 7 runs (16 atoms, 196 k-points): from 32 s (bands at 90 k-points) to 2.2 min (bands at 540 k-points) on 4 vCPUs, summing to 11 min.", "r²SCAN single point with band energies, 2 runs (16 atoms, 196 k-points): 3 s (bands at 320 k-points) and 4 s (bands at 655 k-points) on one H100 GPU.", "r²SCAN single point with band energies (16 atoms, 196 k-points, bands at 654 k-points): 39 s on 16 vCPUs (AMD EPYC).", "BoltzTraP2, band interpolation and Boltzmann transport, 5 runs (16 atoms): from 3 s (12 bands, 40 irreducible k-points) to 18 s (12 bands, 1,309 irreducible k-points) on 4 vCPUs (AMD EPYC), summing to 37 s.", "Together these used 55 vCPU-minutes and 7 s of an H100."]}}